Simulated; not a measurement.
{"formula": "LaAu", "space_group": "Pnma", "property": "relaxed structure and ground state", "method": {"name": "PBE0", "program": "dft", "in_general": "The crystal is relaxed with density functional theory in a plane-wave PAW code, using PBE0, a hybrid functional with a quarter of exact exchange, with spin. DFT starts from a learned potential's guess (PET-MAD or PET-OMat) where that lies near the starting structure, and from the starting structure too where the guess goes far. A few collinear magnetic orders are tried wherever a moment survives, and the relaxation keeps the starting symmetry unless such an order lowers it. All this is at 0 K, for perfectly ordered crystals, without zero-point energy, spin–orbit coupling, a Hubbard U or long-range dispersion forces. Here r²SCAN relaxes each crystal first and searches its magnetic orders. PBE0 then relaxes it again on a coarser k-mesh, and its energy is corrected to the usual mesh by the change that r²SCAN shows between the two. In HSE06, where we tested it, that leaves an error of about 2 meV per atom in an insulator, and up to 20 in a metal. Where both functionals give a crystal no moments and a gap of over 0.15 eV, and r²SCAN shows that the coarser mesh displaces its structure, that is corrected in the same way."}, "notes": ["PBE0 began from r²SCAN's result, and ran on a coarser k-mesh. Its energy is corrected to the usual mesh by the change that r²SCAN shows between the two, which in a metal leaves it uncertain by 5 to 20 meV per atom."], "values": {"volume_Å3_per_atom": 27.89, "density_g_per_cm3": 10.0, "formation_energy_eV_per_atom": -0.852, "band_gap_eV": 0.0, "magnetic_order": "none"}, "structure": {"cell": {"a": 7.708, "b": 4.959, "c": 5.837}, "sites": [["La", "4c", 0.1867, 0.25, 0.136], ["Au", "4c", 0.0373, 0.25, 0.6417]], "relaxed_in": "PBE0", "starting_structure": "a calculated one from the Materials Project", "before_relaxation": {"space_group": "Pnma", "cell": {"a": 7.651, "b": 4.894, "c": 5.885}, "sites": [["La", "4c", 0.1878, 0.25, 0.147], ["Au", "4c", 0.0399, 0.25, 0.6513]]}}, "notes_on_the_results": {"notes": ["Relaxed LaAu: space group Pnma, 8 atoms in the primitive cell, 27.89 Å³ per atom, 10.00 g/cm³", "Neighbours: La has 7 Au at 3.11 to 3.29 Å and 4 La at 3.95 Å. Au has 2 Au at 3.04 Å and 7 La at 3.11 to 3.29 Å.", "Formation energy: −0.852 eV per atom, from double hcp La (space group P6_3/mmc) and fcc Au (space group Fm-3m).", "Magnetism: no moments. No lower state with moments came from a search in r²SCAN.", "r²SCAN had relaxed the crystal to 27.61 Å³ per atom.", "Band gap (PBE0): none, so it is a metal."]}, "run_times": {"this_calculation": ["r²SCAN single point, 12 runs (8 atoms): from 10 s (144 k-points, light settings) to 41 s (144 k-points, spin-polarised, light settings) on 4 vCPUs, summing to 4.3 min.", "r²SCAN single point, 2 runs (16 atoms, 105 k-points, spin-polarised, light settings): 18 to 22 s each on 16 vCPUs (AMD EPYC).", "r²SCAN relaxation (8 atoms, 180 k-points, 7 steps): 17 s on 16 vCPUs (AMD EPYC).", "PBE0 relaxation (8 atoms, 64 k-points, 6 steps): 5.3 min on 16 vCPUs (AMD EPYC).", "Together these used 2.0 vCPU-hours."]}}